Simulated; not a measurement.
{"material": "amorphous La₀.₈Y₀.₂O₁.₀₉N₀.₂₇ on monolayer MoSe₂", "family": "amorphous insulators on monolayer channels", "design": {"channel": "MoSe2", "host": "La", "guest": "Y", "share": 0.2, "nitrogen": 0.2}, "what": "one periodic stack of partly crystallised La₀.₈Y₀.₂O₁.₀₉N₀.₂₇ and monolayer MoSe₂, with two interfaces", "formula": "La36Mo12Y9H8N13O52Se24", "method": "A stack is periodic, with one perfect trigonal prismatic sheet of 12 formula units between the two faces of a film of the insulator. The film was melted and quenched alone by the learned potential PET-MAD, with every mass set to 25 u, and four hydrogens on each face, which extra anions balance (two H₂O in an oxide). Restraints kept it within 21 Å, the anions apart, and each hydrogen on an anion near its face. That potential, with D3's dispersion, laid the sheet on the film and set the stack's height. Then r²SCAN+rVV10 relaxed its atoms for up to about eight steps at Γ, and r²SCAN at one other k-point lined up the sheet and the film's middle by the potentials at their atoms. The insulator's edges are medians over 6 cells of the glass alone, which PET-MAD quenched and r²SCAN relaxed. They are from PBE0 with 1/ε∞ of exact exchange, in one snapshot of PET-MAD's zero-point and 300 K vibrations. The sheet is cut from the 2H crystal, as r²SCAN+rVV10 relaxes that. Its edges are the free sheet's in HSE06, each moved as spin–orbit coupling moves r²SCAN's. The code is our DFT code, but for the crystal, the spin–orbit shifts and the glass's ε∞, which are VASP's.", "check_against_measurements": {"summary": "This method failed its check, against 20 barriers for holes by photoemission on MoS₂ and WS₂ of one or more layers. A change of insulator was 1.31 eV off (root mean square), where 0.5 was allowed and predicting no change gives 1.28. The values were 1.0 eV off, and the worst, one each of TiO₂ and ZnO, 2.5 eV. Three changes of channel on silica were 0.95 eV off, against 0.57. Six conduction edges by internal photoemission were from 0.4 eV too low to 1.4 eV too high. These figures are from before hydrogen was tethered to the anions in the melt. The channel's gap, which the barrier for electrons subtracts, is unchecked, as are the density, the permittivity and the bonds.", "properties": {}}, "caveats": ["The barriers rest on the dipoles of the film's faces, which the potential and the assumed amount of hydrogen set, and the standard errors leave that out. The potential feels no long-range field, and nothing keeps a film unpolarised. So a stack's barriers are for the film's middle, between faces whose own can differ by 2 eV. An insulator that is grown on a sheet may meet it quite differently, and its screening of the sheet's gap isn't included.", "A stack has a gap if r²SCAN gives it over 0.3 eV at its one k-point. The others are averaged in, and the mean is unsound if they are the majority.", "By our own rule, a cell is partly crystallised if its cations' strongest Bragg peak is over half a perfect crystal's. Glassy ones have 0.15 to 0.4 of it, and some lie between.", "The hybrid's gaps of these glasses can miss those of real films by about 2 eV either way. Silica's is 9.9 eV against a measured 8.9 (Afanas'ev and Stesmans, 2000).", "The quick quench leaves defects in some films, such as molecules of water, or silicon with under four anions."], "this_stack": {"electron_barrier_ev": null, "hole_barrier_ev": null, "r2scan_gap_at_one_k_point_ev": 0.014}, "mean_of_all_stacks": {"electron_barrier_ev": null, "hole_barrier_ev": null, "percent_with_a_gap": 6.25}, "partly_crystallised": true, "strongest_bragg_peak_of_the_cations": 0.698, "closest_pair_across_without_hydrogen": {"atoms": "Se–O", "angstrom": 3.04}, "hydrogens_on_no_anion": 0, "oxygens_with_two_or_more_hydrogens": 0, "quench_ps": 15.9, "structure_from_learned_potential": {"lattice_angstrom": [[11.46, 0.0, 0.0], [-5.73, 9.924, 0.0], [0.0, 0.0, 25.45]], "sites_fractional": [["Mo", 0.1583, 0.6629, 0.0693], ["Se", 0.8232, 0.3238, 0.0046], ["Se", 0.8245, 0.3272, 0.1348], ["Mo", 0.3241, 0.9931, 0.0706], ["Se", 0.9913, 0.6612, 0.0042], ["Se", 0.9915, 0.6606, 0.1341], ["Mo", 0.1586, 0.1593, 0.0706], ["Se", 0.8236, 0.8267, 0.0055], ["Se", 0.8259, 0.8266, 0.1357], ["Mo", 0.3277, 0.4929, 0.0703], ["Se", 0.991, 0.1584, 0.0059], ["Se", 0.993, 0.1616, 0.1361], ["Mo", 0.4872, 0.8211, 0.0724], ["Se", 0.1587, 0.4929, 0.0053], ["Se", 0.159, 0.4954, 0.132], ["Mo", 0.491, 0.3258, 0.0705], ["Se", 0.1588, 0.994, 0.0046], ["Se", 0.1574, 0.9928, 0.1358], ["Mo", 0.6586, 0.6604, 0.0709], ["Se", 0.3254, 0.3258, 0.0053], ["Se", 0.3247, 0.3259, 0.1359], ["Mo", 0.8267, 0.9923, 0.0718], ["Se", 0.4925, 0.6599, 0.0057], ["Se", 0.4918, 0.6574, 0.1369], ["Mo", 0.6567, 0.1604, 0.0716], ["Se", 0.3261, 0.8271, 0.0058], ["Se", 0.3227, 0.8264, 0.1361], ["Mo", 0.8252, 0.4931, 0.0695], ["Se", 0.4915, 0.1594, 0.0054], ["Se", 0.4904, 0.1599, 0.1358], ["Mo", 0.9918, 0.8279, 0.0698], ["Se", 0.6575, 0.4932, 0.0053], ["Se", 0.6591, 0.4922, 0.1349], ["Mo", 0.9896, 0.3246, 0.0699], ["Se", 0.6528, 0.9876, 0.0111], ["Se", 0.6575, 0.992, 0.1361], ["O", 0.684, 0.5609, 0.8243], ["La", 0.646, 0.6352, 0.4282], ["La", 0.0035, 0.3361, 0.3831], ["La", 0.1966, 0.4034, 0.5853], ["La", 0.8, 0.9473, 0.6427], ["La", 0.9779, 0.9623, 0.3817], ["O", 0.1222, 0.539, 0.3237], ["N", 0.3624, 0.9968, 0.5924], ["O", 0.0879, 0.8951, 0.4497], ["La", 0.6174, 0.6818, 0.2993], ["O", 0.7939, 0.8734, 0.4511], ["O", 0.5185, 0.6592, 0.7769], ["O", 0.7443, 0.7674, 0.5792], ["La", 0.7531, 0.0709, 0.9019], ["La", 0.5167, 0.6328, 0.6837], ["O", 0.9431, 0.5212, 0.8693], ["O", 0.9359, 0.4738, 0.2466], ["O", 0.3622, 0.408, 0.7222], ["O", 0.738, 0.1082, 0.6834], ["La", 0.1421, 0.9269, 0.7137], ["La", 0.0825, 0.5704, 0.7242], ["O", 0.233, 0.1346, 0.3808], ["La", 0.3779, 0.3172, 0.3238], ["O", 0.0426, 0.0705, 0.5342], ["N", 0.8327, 0.6867, 0.2529], ["O", 0.3435, 0.8951, 0.8743], ["N", 0.3231, 0.6319, 0.5667], ["La", 0.4451, 0.2847, 0.6833], ["O", 0.6857, 0.3193, 0.5618], ["O", 0.8068, 0.6026, 0.4792], ["La", 0.0826, 0.7807, 0.8455], ["La", 0.7084, 0.3369, 0.2664], ["O", 0.2165, 0.416, 0.4355], ["O", 0.9962, 0.1503, 0.4285], ["O", 0.2478, 0.8073, 0.2742], ["O", 0.9736, 0.3472, 0.7762], ["O", 0.5124, 0.713, 0.376], ["La", 0.8936, 0.4532, 0.5178], ["La", 0.4309, 0.7706, 0.8221], ["O", 0.976, 0.3115, 0.549], ["N", 0.0779, 0.3921, 0.6638], ["O", 0.3776, 0.0685, 0.7151], ["La", 0.6764, 0.3081, 0.405], ["O", 0.3538, 0.5565, 0.8774], ["O", 0.462, 0.195, 0.2853], ["O", 0.2022, 0.3007, 0.8166], ["N", 0.3657, 0.5214, 0.2791], ["O", 0.8269, 0.4493, 0.7035], ["O", 0.9432, 0.0514, 0.7632], ["O", 0.231, 0.7784, 0.6837], ["La", 0.3067, 0.6413, 0.4691], ["La", 0.7693, 0.4372, 0.7932], ["La", 0.8524, 0.3194, 0.637], ["O", 0.5632, 0.8272, 0.6391], ["O", 0.106, 0.6531, 0.5012], ["Y", 0.211, 0.0769, 0.5881], ["Y", 0.0243, 0.6807, 0.4241], ["O", 0.7448, 0.1727, 0.4613], ["Y", 0.8808, 0.1177, 0.5062], ["N", 0.3302, 0.2903, 0.5533], ["O", 0.5164, 0.958, 0.7657], ["La", 0.9223, 0.8268, 0.5231], ["N", 0.7633, 0.2321, 0.3397], ["La", 0.7699, 0.1115, 0.7733], ["La", 0.548, 0.0853, 0.5284], ["Y", 0.0612, 0.0758, 0.8345], ["La", 0.2191, 0.2306, 0.4653], ["N", 0.4901, 0.8737, 0.481], ["La", 0.4311, 0.0895, 0.8044], ["La", 0.7683, 0.7798, 0.7948], ["O", 0.1977, 0.6288, 0.8045], ["O", 0.5211, 0.5999, 0.4981], ["La", 0.5609, 0.445, 0.5517], ["Y", 0.3347, 0.7111, 0.3293], ["O", 0.9113, 0.4562, 0.4217], ["La", 0.4438, 0.4463, 0.8113], ["O", 0.7179, 0.0133, 0.5627], ["La", 0.467, 0.9541, 0.6713], ["O", 0.0413, 0.856, 0.6068], ["Y", 0.5589, 0.7822, 0.5506], ["O", 0.6557, 0.1301, 0.2385], ["O", 0.9826, 0.7606, 0.3523], ["O", 0.4743, 0.1605, 0.4513], ["La", 0.8243, 0.6345, 0.6531], ["La", 0.1908, 0.7461, 0.5868], ["O", 0.2329, 0.741, 0.4007], ["N", 0.5896, 0.4671, 0.3554], ["La", 0.3131, 0.9794, 0.4075], ["Y", 0.4459, 0.0006, 0.2685], ["La", 0.1079, 0.42, 0.2511], ["Y", 0.0305, 0.6755, 0.2845], ["N", 0.7554, 0.77, 0.7001], ["N", 0.6852, 0.2011, 0.845], ["O", 0.6827, 0.9172, 0.8391], ["O", 0.5279, 0.8364, 0.2654], ["O", 0.1918, 0.1412, 0.6677], ["O", 0.5307, 0.3132, 0.7717], ["N", 0.1932, 0.9942, 0.8024], ["Y", 0.787, 0.0873, 0.2869], ["La", 0.1242, 0.2688, 0.725], ["O", 0.0052, 0.227, 0.2964], ["La", 0.0946, 0.4155, 0.8533], ["N", 0.5887, 0.4939, 0.6403], ["O", 0.956, 0.5574, 0.6017], ["O", 0.986, 0.7042, 0.7613], ["O", 0.4649, 0.9521, 0.3498], ["O", 0.9432, 0.8663, 0.8597], ["O", 0.9566, 0.179, 0.8751], ["La", 0.6333, 0.9498, 0.4089], ["O", 0.7762, 0.9139, 0.3306], ["H", 0.8177, 0.6613, 0.214], ["H", 0.5045, 0.8034, 0.2298], ["H", 0.3839, 0.5293, 0.2391], ["H", 0.8781, 0.79, 0.2515], ["H", 0.688, 0.2595, 0.8763], ["H", 0.8941, 0.5056, 0.9018], ["H", 0.3793, 0.5615, 0.9137], ["H", 0.35, 0.9058, 0.912]]}, "structure_after_r2scan": {"lattice_angstrom": [[11.46, 0.0, 0.0], [-5.73, 9.924, 0.0], [0.0, 0.0, 25.45]], "sites_fractional": [["Mo", 0.071, 0.6414, 0.0667], ["Se", 0.7345, 0.3067, 0.0016], ["Se", 0.7345, 0.3116, 0.1353], ["Mo", 0.2355, 0.9754, 0.0696], ["Se", 0.9034, 0.6432, 0.0023], ["Se", 0.9048, 0.639, 0.1307], ["Mo", 0.0786, 0.1403, 0.0717], ["Se", 0.7368, 0.8105, 0.0049], ["Se", 0.7377, 0.8071, 0.1355], ["Mo", 0.2452, 0.4752, 0.0689], ["Se", 0.9107, 0.1441, 0.0099], ["Se", 0.9078, 0.1456, 0.1363], ["Mo", 0.4009, 0.8048, 0.0694], ["Se", 0.0714, 0.47, 0.0039], ["Se", 0.0715, 0.475, 0.1304], ["Mo", 0.4054, 0.3097, 0.07], ["Se", 0.072, 0.9763, 0.0035], ["Se", 0.0705, 0.971, 0.1365], ["Mo", 0.569, 0.6406, 0.0698], ["Se", 0.2394, 0.3061, 0.004], ["Se", 0.2416, 0.3098, 0.1366], ["Mo", 0.7384, 0.9757, 0.072], ["Se", 0.4062, 0.6431, 0.004], ["Se", 0.4047, 0.6427, 0.1356], ["Mo", 0.5717, 0.1466, 0.0699], ["Se", 0.2377, 0.8103, 0.0033], ["Se", 0.2334, 0.8052, 0.1339], ["Mo", 0.7349, 0.4723, 0.0671], ["Se", 0.4038, 0.1426, 0.0044], ["Se", 0.4037, 0.1412, 0.1355], ["Mo", 0.906, 0.8109, 0.0688], ["Se", 0.5686, 0.4755, 0.0032], ["Se", 0.5737, 0.4759, 0.135], ["Mo", 0.8943, 0.3079, 0.0699], ["Se", 0.5697, 0.9754, 0.0068], ["Se", 0.5667, 0.9747, 0.1348], ["O", 0.7056, 0.5534, 0.826], ["La", 0.6714, 0.6434, 0.4302], ["La", 0.0393, 0.3496, 0.38], ["La", 0.2243, 0.4107, 0.5892], ["La", 0.827, 0.947, 0.644], ["La", 0.0084, 0.9735, 0.3829], ["O", 0.1529, 0.5585, 0.3194], ["N", 0.3861, 0.0029, 0.5912], ["O", 0.1126, 0.9017, 0.4494], ["La", 0.6517, 0.6969, 0.3013], ["O", 0.8203, 0.8836, 0.4536], ["O", 0.5437, 0.655, 0.7787], ["O", 0.7723, 0.7708, 0.5789], ["La", 0.7623, 0.059, 0.9036], ["La", 0.5426, 0.6334, 0.6853], ["O", 0.9632, 0.5165, 0.8712], ["O", 0.967, 0.4956, 0.2419], ["O", 0.3837, 0.4056, 0.7231], ["O", 0.7609, 0.1067, 0.6847], ["La", 0.1622, 0.9256, 0.714], ["La", 0.1026, 0.5666, 0.7241], ["O", 0.2608, 0.1444, 0.3817], ["La", 0.4062, 0.3346, 0.3241], ["O", 0.0672, 0.0731, 0.534], ["N", 0.871, 0.7154, 0.2529], ["O", 0.3702, 0.8897, 0.8761], ["N", 0.3519, 0.6392, 0.5664], ["La", 0.4681, 0.2829, 0.6844], ["O", 0.7164, 0.3236, 0.5625], ["O", 0.8366, 0.6096, 0.476], ["La", 0.1065, 0.7744, 0.845], ["La", 0.7418, 0.3572, 0.2681], ["O", 0.2543, 0.4288, 0.4283], ["O", 0.025, 0.1639, 0.4281], ["O", 0.2861, 0.8275, 0.2712], ["O", 0.9935, 0.3414, 0.7777], ["O", 0.541, 0.7283, 0.3766], ["La", 0.9242, 0.4579, 0.517], ["La", 0.4522, 0.7633, 0.8232], ["O", 0.0117, 0.3187, 0.5465], ["N", 0.0998, 0.3892, 0.6643], ["O", 0.3993, 0.0644, 0.7156], ["La", 0.7078, 0.3137, 0.4065], ["O", 0.3719, 0.5484, 0.8777], ["O", 0.496, 0.2167, 0.2849], ["O", 0.2202, 0.2941, 0.8185], ["N", 0.397, 0.5409, 0.2788], ["O", 0.8475, 0.4413, 0.703], ["O", 0.9682, 0.0454, 0.7663], ["O", 0.2509, 0.7758, 0.6834], ["La", 0.3361, 0.6511, 0.4677], ["La", 0.79, 0.4302, 0.7935], ["La", 0.8699, 0.3127, 0.6357], ["O", 0.5893, 0.8275, 0.6389], ["O", 0.132, 0.6624, 0.5008], ["Y", 0.2316, 0.0807, 0.5884], ["Y", 0.0503, 0.6876, 0.4228], ["O", 0.7727, 0.1824, 0.462], ["Y", 0.9082, 0.1218, 0.506], ["N", 0.3534, 0.2992, 0.5558], ["O", 0.5369, 0.9497, 0.7657], ["La", 0.9511, 0.8298, 0.5233], ["N", 0.7919, 0.2422, 0.3378], ["La", 0.7939, 0.1048, 0.7743], ["La", 0.5765, 0.092, 0.5286], ["Y", 0.0831, 0.0705, 0.8384], ["La", 0.247, 0.2442, 0.4649], ["N", 0.5212, 0.8811, 0.4813], ["La", 0.4523, 0.0831, 0.8046], ["La", 0.7941, 0.7738, 0.7967], ["O", 0.2172, 0.6237, 0.8047], ["O", 0.5427, 0.6024, 0.5], ["La", 0.5855, 0.4456, 0.5532], ["Y", 0.3678, 0.7283, 0.3289], ["O", 0.9438, 0.4637, 0.4203], ["La", 0.4656, 0.4414, 0.8122], ["O", 0.7471, 0.0236, 0.5644], ["La", 0.4908, 0.9502, 0.673], ["O", 0.0686, 0.8613, 0.6085], ["Y", 0.5907, 0.7892, 0.5509], ["O", 0.6895, 0.1498, 0.2353], ["O", 0.0219, 0.7775, 0.3508], ["O", 0.5032, 0.1739, 0.4542], ["La", 0.8485, 0.6328, 0.6546], ["La", 0.2104, 0.7479, 0.5874], ["O", 0.2614, 0.7495, 0.4002], ["N", 0.619, 0.4907, 0.3519], ["La", 0.3393, 0.9901, 0.4098], ["Y", 0.4826, 0.0225, 0.2711], ["La", 0.1459, 0.4436, 0.2472], ["Y", 0.068, 0.6957, 0.2828], ["N", 0.7795, 0.7695, 0.7011], ["N", 0.7046, 0.1924, 0.8451], ["O", 0.7023, 0.9087, 0.8416], ["O", 0.5696, 0.8626, 0.2668], ["O", 0.2112, 0.139, 0.6686], ["O", 0.5518, 0.3078, 0.7731], ["N", 0.2137, 0.9887, 0.8036], ["Y", 0.819, 0.1035, 0.2845], ["La", 0.1461, 0.2637, 0.7271], ["O", 0.0379, 0.2497, 0.2911], ["La", 0.1118, 0.4077, 0.8546], ["N", 0.6121, 0.4936, 0.6411], ["O", 0.9834, 0.5609, 0.6017], ["O", 0.0025, 0.6986, 0.7617], ["O", 0.4922, 0.9676, 0.3515], ["O", 0.9675, 0.8597, 0.8633], ["O", 0.9724, 0.1693, 0.8798], ["La", 0.6652, 0.9613, 0.4079], ["O", 0.81, 0.935, 0.3324], ["H", 0.8506, 0.6939, 0.2139], ["H", 0.5436, 0.8318, 0.2311], ["H", 0.4213, 0.5542, 0.2392], ["H", 0.9116, 0.8181, 0.2542], ["H", 0.7086, 0.2522, 0.8763], ["H", 0.911, 0.5074, 0.9023], ["H", 0.3986, 0.555, 0.9139], ["H", 0.3693, 0.9103, 0.9127]]}, "definitions": "The barrier for holes is the channel's valence edge less the insulator's, and that for electrons is the insulator's conduction edge less the channel's. By our own rule, the glass's valence edge passes over one filled level for every 20 anions, which in oxides usually puts it 0.2 to 0.7 eV under the highest, and with nitrogen can put it further. Its conduction edge passes over up to as many empty levels that are spread over fewer than ten atoms.", "notes_on_the_results": {"why_null": "Most of this design's stacks have no gap, so charge can cross their interfaces and pin the line-up. The mean barriers are left null, as are those of each stack with no gap."}, "run_times": ["r²SCAN and HSE06 on the channel in our DFT code, 2 runs (3 to 12 atoms): 10 to 58 s each on 16 vCPUs (AMD EPYC).", "melt, quench and vibrations of the glass with PET-MAD, 6 runs (92 atoms): 670 to 2,050 s each on 4 vCPUs (AMD EPYC, Intel Xeon).", "r²SCAN relaxation of the glass in our DFT code, 6 runs (92 atoms): 387 to 1,083 s each on 16 vCPUs (AMD EPYC, Intel Xeon).", "levels of the glass in our DFT code, once with HSE06 and twice with dielectric-dependent PBE0, 6 runs (92 atoms): 293 to 588 s each on 16 vCPUs (AMD EPYC, Intel Xeon).", "melt and quench of the film with PET-MAD, 16 runs (118 atoms): 1,355 to 2,340 s each on 4 vCPUs (AMD EPYC).", "relaxation of the sheet on the film with PET-MAD and D3, 16 runs (154 atoms): 227 to 676 s each on 4 vCPUs (AMD EPYC, Intel Xeon).", "r²SCAN+rVV10 relaxation of the stack in our DFT code, 16 runs (154 atoms): 108 to 465 s each on 16 vCPUs (AMD EPYC, Intel Xeon)."]}